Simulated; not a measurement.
{"formula": "B4C", "space_group": "R-3m", "property": "sound speeds, the Debye temperature, and rough estimates of the thermal conductivity", "method": {"name": "Christoffel's equation for sound, starting from the crystal as relaxed in rev-vdW-DF2", "program": "VASP 6.6.1", "run_in": "rev-vdW-DF2", "by_quantity": ["Debye temperature, longitudinal speed of sound, transverse speed of sound: rev-vdW-DF2, from the elastic constants"], "in_general": "The elastic constants, from strained cells in the ground state's own method, give the speeds and the Debye temperature. Cahill's model gives the conductivity of a glass, and Slack's formula a rough one for the crystal, with no scattering calculated and the anharmonicity guessed from Poisson's ratio. In our test on 51 measured crystals, with r²SCAN's elastic constants, Slack's was typically off by a factor of 2.6, either way. The ground state's own program gives the stresses. Our own scripts fit the elastic constants to them, and apply the published formulas.", "caveats": ["This is the ideal B₁₂(CCC) structure that was first published. Real boron carbide has mostly B₁₁C icosahedra and C–B–C chains, and a model of that is calculated apart."]}, "values": {"longitudinal_sound_speed_of_a_polycrystal_in_km/s": 13.63, "shear_sound_speed_of_a_polycrystal_in_km/s": 8.39, "Debye_mean_of_the_sound_speeds_in_km/s": 9.22, "highest_sound_speed_in_any_direction_in_km/s": 14.48, "lowest_sound_speed_in_any_direction_in_km/s": 7.42, "acoustic_impedance_of_a_polycrystal_in_MRayl": 33.8, "Debye_temperature_from_the_elastic_constants_in_K": 1409, "least_lattice_thermal_conductivity_at_300_K_by_Cahill's_model_in_W/(m_K)": 1.88, "lattice_thermal_conductivity_at_300_K_by_Slack's_formula_in_W/(m_K)": 67.8}, "structure": {"cell": {"a": 5.635, "c": 12.091}, "sites": [["B", "18h", 0.108, 0.892, 0.386], ["B", "18h", 0.1658, 0.8342, 0.1406], ["C", "3a", 0, 0, 0], ["C", "6c", 0, 0, 0.1102]], "relaxed_in": "rev-vdW-DF2", "starting_structure": "a calculated one from the Materials Project"}, "notes_on_the_results": {"notes": ["Sound, from the elastic constants by VASP's rev-vdW-DF2: in a polycrystal 13.63 km/s lengthwise and 8.39 in shear, from a bulk modulus of 228 GPa, a shear modulus of 175 GPa and a density of 2.48 g/cm³. Its acoustic impedance is 33.8 MRayl.", "The three waves' speeds in km/s are 14.17, 8.90 and 7.42 along a; 14.48, 7.57 and 7.57 along c. Over all directions they range from 7.42 to 14.48.", "Debye temperature: 1409 K, from a mean speed of 9.22 km/s, which is over the single crystal's directions and weights the slowest waves most.", "Cahill's model gives 1.88 W/(m K) at 300 K for the conductivity that its lattice would have as a glass, which is roughly the least that it could have.", "Slack's formula gives 68 W/(m K) at 300 K, for 15 atoms in the primitive cell and a Grüneisen parameter of 1.27, which is only guessed from Poisson's ratio, 0.20. No scattering of phonons was calculated."]}, "run_times": {"this_calculation": ["The learned potential PET-OMat, finite-difference Hessian to precondition DFT's relaxation, 5 runs (15 atoms): 10 to 12 s each on 4 vCPUs, summing to 54 s.", "VASP, rev-vdW-DF2 relaxation in a fixed cell for the elastic constants, 5 runs (15 atoms, 175 k-points): from 39 s (2 steps) to 1.9 min (3 steps) on 32 vCPUs (AMD EPYC), summing to 6.8 min.", "Together these used 3.7 vCPU-hours."]}}